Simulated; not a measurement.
{"formula": "Ba2CaAl2P4", "space_group": "C2/m", "property": "point defect", "of": {"defect": "Al vacancy"}, "method": {"name": "HSE06 supercell at one k-point, with the atoms held where r²SCAN+rVV10 left them after a search in PBEsol, and corrected for its size", "program": "VASP 6.6.1, with our DFT code for the band gap and the permittivities, and pydefect 0.10.1 for the correction"}, "notes": ["Charges from +1 to −3 were calculated, in a supercell of 54 atoms whose images lie 10.7 Å apart. There, at one mean-value k-point, away from Γ, VASP relaxed 29 defect structures with PBEsol, and then, with r²SCAN+rVV10, the best at each charge that the defect held. A relaxation stops, often at its first step in the second functional, once it is predicted to gain under 4 meV more in the first or 8 meV in the second, and that gain is counted. One that runs out of steps may have up to 50 meV left. The size correction (after Kumagai and Oba) uses a static permittivity of 14.5 to 17.1 by axis.", "VASP then ran HSE06 on six of the defect's structures and on the perfect cell, with the atoms held. Those are the states that were stable in r²SCAN or might become so, and the hybrid hasn't tested any other charge. The valence-band top is the perfect cell's highest level, moved by r²SCAN's step from its k-point to the true top, and the gap of 1.0 eV is HSE06's by our DFT code.", "At a charge of −1 or above, the vacancy's holes can bond the anions around it in many ways. So further starting structures brought those anions together, or moved one towards the empty site. The most promising new structures, if any, were also relaxed in r²SCAN+rVV10, and count where it finds them clearly lower. A still lower one isn't ruled out.", "Only the nearest neighbours are listed, so longer bonds may be left out."], "caution": "The crystal's structure or ground state is in some doubt; see the notes after the results.", "values": {"host_band_gap_eV": 1.01, "stable_charges": [1, -1], "further_charges_may_be_stable": true, "transition_levels": [{"charges": "+1/-1", "above_valence_band_eV": 0.32, "below_conduction_band_eV": 0.69}]}, "structure": {"cell": {"a": 15.568, "b": 4.015, "c": 7.581, "beta": 109.69}, "sites": [["Ba", "4i", 0.1233, 0, 0.5421], ["Ca", "2a", 0, 0, 0], ["Al", "4i", 0.329, 0, 0.0229], ["P", "4i", 0.2109, 0, 0.1747], ["P", "4i", 0.4723, 0, 0.2469]], "relaxed_in": "r²SCAN+rVV10", "starting_structure": "a calculated one from the Alexandria database"}, "ground_state": {"method": "r²SCAN+rVV10", "program": "our DFT code", "energy_above_hull_meV_per_atom": 6, "magnetic_order": "none"}, "notes_on_the_results": {"notes": ["A hybrid can put a charge's structures and spins in another order than r²SCAN+rVV10 does, and tends to favour bonds between anions. So any other one that r²SCAN+rVV10 had relaxed was to be repeated too, if by r²SCAN+rVV10's differences of energy it would come within 0.2 eV of being stable in HSE06, or within 0.8 eV where it has more such bonds than r²SCAN+rVV10's choice. None came so near.", "As the Fermi level rises through the gap, the defect's charge goes from +1 to −1. (+1/−1) lies 0.32 eV above the valence-band top and 0.69 eV below the conduction-band bottom. It takes more than one electron at once, but there the charge 0 lies 0.09 eV higher, so near that a negative U isn't shown.", "Counting from the valence-band top, the study from r²SCAN+rVV10's energies, in the same gap, has (+1/−1) at 0.25 eV.", "At a charge of −1, one P atom nearby moves 1.0 Å away from the site, and then has 1 P at 2.30 Å. At a charge of +1, one P atom nearby moves 1.9 Å, into the empty site, and then has 2 P at 2.25 Å.", "The remaining notes are on the crystal's structure and ground state.", "At its size, the gap in r²SCAN+rVV10 is typically 20 to 40% too narrow, by our tests, and can be under half the real one."], "on_the_method": {"known_error": "This sort of defect wasn't checked systematically, but donors' levels deeper than 0.1 eV were 0.3 eV from measured ones on average, and anion vacancies' 0.5 eV."}}, "run_times": {"this_property": ["Our DFT code, r²SCAN single point, 2 runs (9 atoms): 9 s (48 k-points) and 17 s (200 k-points) on 4 vCPUs (AMD EPYC).", "Our DFT code, r²SCAN single point with band energies (9 atoms, 108 k-points, bands at 179 k-points): 9 s on 16 vCPUs (AMD EPYC).", "Our DFT code, r²SCAN single point with band energies, 2 runs (9 atoms, 108 k-points): 12 s (bands at 37 k-points) and 20 s (bands at 32 k-points) on 4 vCPUs (AMD EPYC).", "Our DFT code, HSE06 single point with band energies (9 atoms, 80 k-points, bands at 3 k-points): 2.0 min on 16 vCPUs (AMD EPYC).", "Our DFT code, r²SCAN single point with band energies (9 atoms, 96 k-points, bands at 4 k-points): 12 s on 4 vCPUs (AMD EPYC).", "Our DFT code, r²SCAN DFPT Γ-point phonons, permittivity and Born charges with their ground state (9 atoms, 200 k-points, 945-point k-mesh for the density and further k-points of its own for the field's response): 1.7 min on 16 vCPUs (AMD EPYC).", "pydefect, finite-size charge corrections, 44 runs: 2 to 3 s each on 4 vCPUs, summing to 1.9 min.", "Its runs, timed or not, include those on the perfect crystal, and the semilocal search for the defect's structures."]}}